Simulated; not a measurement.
{"material": "CoAl(110) on Al-ended Ti₂AlC(0001) (211 MAX structure)", "family": "metal films on conducting carbides and nitrides", "design": {"metal": "CoAl(110)", "substrate": "Ti2AlC(0001):Al"}, "interface": "CoAl(110) on Al-ended Ti₂AlC(0001) (211 MAX structure)", "metal_structure": "caesium chloride", "model": "A clean film on a clean face, at 0 K. It is strained to a common cell with at least six of its atoms to a layer, and never to a smaller one or a multiple of that, even where the two lattices match, so it usually meets the face at many different sites. The work of adhesion is the work to part them, or twice the metal's surface energy if that is less. The contact angle follows from it by the Young–Dupré equation.", "method": "r²SCAN+rVV10 with PAW at 450 eV, in the DFT code. The learned potential PET-MAD searched for the face's reconstruction and the film's placing, and DFT relaxed the lowest that it found, with the ceramic's lower half held and the film's outer layers rigid. There is no dipole correction. Each material's crystal and surface energy, and an insulator's band edges, were calculated once beforehand, and aren't among this design's timed runs.", "check_against_measurements": {"summary": "The work of adhesion was compared with published wetting, mostly read at second hand (Samsonov 1980, Xiao 1996, Nicholas 1998, Frage 2002, and others). Nearly all is of liquid drops, whose works were divided by 0.78, the median ratio of the liquids' measured tensions to the calculated surface energies. Only six pairs on these crystals were scored, too few for a verdict. Changes between Ag, Cu, Co and Ni on TiN were 0.89 J/m² off, against 1.68 for predicting none. The one change of substrate was 2.7 J/m² off, against a single doubtful angle for Co on ZrN, so the least change is supported only for a change of metal. On TiN and TiC, Ag, Cu, Co and Sn came out 0.5 to 1.2 J/m² too high. Pairs that reacted in the laboratory or were disputed were left out, though some are allowed here, such as Co on TiC. The angle was not scored, and the height is unchecked. Those six are all on the rock salt structure. Two that were found later, Cu on Mo₂C and Ag on Ti₂SnC, were missed by 0.1 and 0.2 J/m². The second was calculated to wet fully, so its value is just twice silver's surface energy. The other structures are unchecked, as are films of Sb, Bi and compounds.", "properties": {"work of adhesion": {"bar": "missed, with an error in a change of 1.30 J/m² where at most 0.45 was allowed, on 4 independent changes where 8 were needed", "least_change_taken_as_resolved": "1.5 J/m²"}}}, "warnings": ["This face's ending names its highest atoms, or an ionic crystal's highest cation, which needn't make up its whole outer plane.", "The film is perfectly ordered, and none of its elements is let gather at a face. Its contact angle is only formal."], "work_of_adhesion_J_per_m2": 3.52, "work_to_part_J_per_m2": 3.52, "work_to_part_before_sides_relax_J_per_m2": 4.21, "work_to_part_by_PET_MAD_J_per_m2": 3.27, "given_back_as_sides_relax_J_per_m2": {"film": 0.31, "ceramic": 0.38}, "contact_angle_degrees": 72, "metal_surface_energy_J_per_m2": 2.67, "ceramic_surface_energy_mean_of_both_faces_J_per_m2": 2.33, "first_layer_above_highest_ceramic_atom_angstrom": 2.08, "first_layer_to_nearest_ceramic_atom": {"Al–Al": {"least_angstrom": 2.62, "mean_angstrom": 2.67, "film_atoms": 6, "film_atoms_near_the_least": 6, "near_means_within_angstrom": 0.35}, "Al–Ti": {"least_angstrom": 4.49, "mean_angstrom": 4.6, "film_atoms": 6, "film_atoms_near_the_least": 6, "near_means_within_angstrom": 0.35}, "Al–C": {"least_angstrom": 5.57, "mean_angstrom": 5.69, "film_atoms": 6, "film_atoms_near_the_least": 6, "near_means_within_angstrom": 0.35}, "Co–Al": {"least_angstrom": 2.42, "mean_angstrom": 2.44, "film_atoms": 6, "film_atoms_near_the_least": 6, "near_means_within_angstrom": 0.35}, "Co–Ti": {"least_angstrom": 4.35, "mean_angstrom": 4.47, "film_atoms": 6, "film_atoms_near_the_least": 6, "near_means_within_angstrom": 0.35}, "Co–C": {"least_angstrom": 5.58, "mean_angstrom": 5.64, "film_atoms": 6, "film_atoms_near_the_least": 6, "near_means_within_angstrom": 0.35}}, "in_the_top_angstrom_of_a_cell_of_the_bare_face": "1 Al", "area_angstrom2": 64.4, "film_principal_strains": [0.0203, -0.0628], "angle_as_laid_between_film_shortest_in_plane_bond_and_face_shortest_repeat_degrees": 27.0, "k_mesh": [5, 2, 1], "crystals": ["Ti₂AlC is indexed in P63/mmc, with a = 3.049 Å, c = 13.687 Å, as DFT relaxed it. It started from the Materials Project's entry mp-12990, which PET-MAD relaxed first.", "CoAl is indexed in Pm-3m, with a = 2.818 Å, as DFT relaxed it. It started from the Materials Project's entry mp-284, which PET-MAD relaxed first."], "structure_relaxed_by_PET_MAD": {"cell_angstrom": [[4.574, -2.641, 0.0], [6.099, 10.563, 0.0], [0.0, 0.0, 30.594]], "elements": ["Al", "Al", "Al", "Al", "Al", "Al", "Al", "Al", "Ti", "Ti", "Ti", "Ti", "Ti", "Ti", "Ti", "Ti", "C", "C", "C", "C", "C", "C", "C", "C", "Ti", "Ti", "Ti", "Ti", "Ti", "Ti", "Ti", "Ti", "Al", "Al", "Al", "Al", "Al", "Al", "Al", "Al", "Ti", "Ti", "Ti", "Ti", "Ti", "Ti", "Ti", "Ti", "C", "C", "C", "C", "C", "C", "C", "C", "Ti", "Ti", "Ti", "Ti", "Ti", "Ti", "Ti", "Ti", "Al", "Al", "Al", "Al", "Al", "Al", "Co", "Co", "Co", "Co", "Co", "Co", "Al", "Al", "Al", "Al", "Al", "Al", "Co", "Co", "Co", "Co", "Co", "Co", "Al", "Al", "Al", "Al", "Al", "Al", "Co", "Co", "Co", "Co", "Co", "Co", "Al", "Al", "Al", "Al", "Al", "Al", "Co", "Co", "Co", "Co", "Co", "Co"], "positions_angstrom": [[6.088, 4.256, 16.913], [4.002, 5.8, 16.949], [4.597, 1.527, 16.948], [2.41, 3.149, 16.91], [2.36, -2.158, 16.962], [2.197, 0.53, 16.805], [8.257, 5.742, 16.807], [6.087, 9.58, 16.962], [7.622, 4.386, 14.572], [6.09, 7.035, 14.757], [6.113, 1.8, 14.626], [4.542, 4.363, 14.624], [4.575, -0.874, 14.757], [3.059, 1.761, 14.572], [9.143, 7.04, 14.602], [7.618, 9.682, 14.602], [9.16, 5.271, 13.482], [7.602, 7.909, 13.496], [7.627, 2.632, 13.448], [6.081, 5.291, 13.5], [6.079, 0.003, 13.501], [4.579, 2.635, 13.448], [4.571, -2.623, 13.495], [3.061, -0.013, 13.481], [6.094, 3.529, 12.32], [4.588, 6.162, 12.337], [4.576, 0.86, 12.336], [3.035, 3.513, 12.32], [3.05, -1.764, 12.348], [1.514, 0.883, 12.348], [7.61, 6.162, 12.348], [6.097, 8.796, 12.348], [7.624, 4.401, 10.059], [6.099, 7.042, 10.059], [6.099, 1.761, 10.059], [4.574, 4.401, 10.059], [4.574, -0.88, 10.059], [3.049, 1.761, 10.059], [9.148, 7.042, 10.059], [1.525, -0.88, 10.059], [6.098, 3.52, 7.792], [4.573, 6.161, 7.792], [4.573, 0.88, 7.792], [3.049, 3.52, 7.792], [9.148, 8.802, 7.792], [1.524, 0.88, 7.792], [7.623, 6.161, 7.792], [6.098, 8.802, 7.792], [9.148, 5.281, 6.618], [7.623, 7.922, 6.618], [7.623, 2.641, 6.618], [6.098, 5.281, 6.618], [6.098, -0.0, 6.618], [4.574, 2.641, 6.618], [10.672, 7.922, 6.618], [3.049, -0.0, 6.618], [7.623, 4.401, 5.5], [6.098, 7.042, 5.5], [6.098, 1.761, 5.5], [4.574, 4.401, 5.5], [4.574, -0.88, 5.5], [3.049, 1.761, 5.5], [9.148, 7.042, 5.5], [7.623, 9.683, 5.5], [9.696, 5.238, 19.056], [7.643, 1.765, 19.134], [11.649, 8.791, 19.102], [7.344, 6.62, 19.102], [5.329, 3.039, 19.132], [9.446, 10.089, 19.055], [9.509, 7.642, 19.007], [7.535, 4.229, 18.891], [5.508, 0.656, 19.015], [11.846, 6.408, 19.008], [9.796, 2.805, 19.017], [7.718, -0.738, 18.888], [10.679, 7.019, 21.071], [8.645, 3.505, 21.05], [6.623, -0.032, 21.06], [8.392, 8.34, 21.071], [6.372, 4.816, 21.06], [4.321, 1.295, 21.049], [8.525, 5.921, 21.095], [6.487, 2.392, 21.117], [10.554, 9.447, 21.103], [10.801, 4.595, 21.104], [8.78, 1.08, 21.117], [12.841, 8.114, 21.095], [9.664, 5.256, 23.102], [7.632, 1.735, 23.102], [11.697, 8.778, 23.102], [7.377, 6.577, 23.102], [5.344, 3.056, 23.102], [9.41, 10.098, 23.102], [9.537, 7.677, 23.102], [7.504, 4.156, 23.102], [5.472, 0.635, 23.102], [11.824, 6.357, 23.102], [9.792, 2.836, 23.102], [7.759, -0.686, 23.102], [10.681, 7.017, 25.094], [8.648, 3.496, 25.094], [6.615, -0.025, 25.094], [8.394, 8.338, 25.094], [6.361, 4.816, 25.094], [4.328, 1.295, 25.094], [8.521, 5.917, 25.094], [6.488, 2.396, 25.094], [10.554, 9.438, 25.094], [10.808, 4.596, 25.094], [8.775, 1.075, 25.094], [12.841, 8.117, 25.094]]}, "structure_relaxed_by_DFT": {"cell_angstrom": [[4.574, -2.641, 0.0], [6.099, 10.563, 0.0], [0.0, 0.0, 30.594]], "elements": ["Al", "Al", "Al", "Al", "Al", "Al", "Al", "Al", "Ti", "Ti", "Ti", "Ti", "Ti", "Ti", "Ti", "Ti", "C", "C", "C", "C", "C", "C", "C", "C", "Ti", "Ti", "Ti", "Ti", "Ti", "Ti", "Ti", "Ti", "Al", "Al", "Al", "Al", "Al", "Al", "Al", "Al", "Ti", "Ti", "Ti", "Ti", "Ti", "Ti", "Ti", "Ti", "C", "C", "C", "C", "C", "C", "C", "C", "Ti", "Ti", "Ti", "Ti", "Ti", "Ti", "Ti", "Ti", "Al", "Al", "Al", "Al", "Al", "Al", "Co", "Co", "Co", "Co", "Co", "Co", "Al", "Al", "Al", "Al", "Al", "Al", "Co", "Co", "Co", "Co", "Co", "Co", "Al", "Al", "Al", "Al", "Al", "Al", "Co", "Co", "Co", "Co", "Co", "Co", "Al", "Al", "Al", "Al", "Al", "Al", "Co", "Co", "Co", "Co", "Co", "Co"], "positions_angstrom": [[6.092, 4.18, 16.889], [4.051, 5.824, 16.942], [4.599, 1.483, 16.939], [2.477, 3.191, 16.886], [2.409, -2.127, 16.948], [2.164, 0.57, 16.778], [8.213, 5.755, 16.778], [6.091, 9.53, 16.949], [7.616, 4.384, 14.567], [6.085, 7.039, 14.732], [6.099, 1.8, 14.615], [4.537, 4.376, 14.615], [4.567, -0.872, 14.73], [3.058, 1.77, 14.566], [9.14, 7.047, 14.603], [7.612, 9.683, 14.603], [9.155, 5.276, 13.486], [7.597, 7.913, 13.497], [7.616, 2.639, 13.45], [6.079, 5.295, 13.497], [6.074, 0.006, 13.497], [4.57, 2.643, 13.449], [4.566, -2.618, 13.496], [3.055, -0.008, 13.486], [6.085, 3.532, 12.317], [4.584, 6.167, 12.338], [4.572, 0.865, 12.338], [3.03, 3.523, 12.317], [3.046, -1.756, 12.348], [1.507, 0.888, 12.344], [7.605, 6.169, 12.344], [6.091, 8.798, 12.348], [7.624, 4.401, 10.059], [6.099, 7.042, 10.059], [6.099, 1.761, 10.059], [4.574, 4.401, 10.059], [4.574, -0.88, 10.059], [3.049, 1.761, 10.059], [9.148, 7.042, 10.059], [1.525, -0.88, 10.059], [6.098, 3.52, 7.792], [4.573, 6.161, 7.792], [4.573, 0.88, 7.792], [3.049, 3.52, 7.792], [9.148, 8.802, 7.792], [1.524, 0.88, 7.792], [7.623, 6.161, 7.792], [6.098, 8.802, 7.792], [9.148, 5.281, 6.618], [7.623, 7.922, 6.618], [7.623, 2.641, 6.618], [6.098, 5.281, 6.618], [6.098, -0.0, 6.618], [4.574, 2.641, 6.618], [10.672, 7.922, 6.618], [3.049, -0.0, 6.618], [7.623, 4.401, 5.5], [6.098, 7.042, 5.5], [6.098, 1.761, 5.5], [4.574, 4.401, 5.5], [4.574, -0.88, 5.5], [3.049, 1.761, 5.5], [9.148, 7.042, 5.5], [7.623, 9.683, 5.5], [9.697, 5.227, 19.034], [7.657, 1.769, 19.12], [11.655, 8.782, 19.102], [7.355, 6.617, 19.103], [5.334, 3.025, 19.118], [9.455, 10.092, 19.033], [9.521, 7.64, 19.007], [7.531, 4.212, 18.917], [5.521, 0.639, 19.011], [11.852, 6.394, 19.01], [9.816, 2.798, 19.013], [7.728, -0.727, 18.914], [10.688, 7.016, 21.059], [8.66, 3.5, 21.04], [6.628, -0.032, 21.053], [8.402, 8.338, 21.059], [6.377, 4.815, 21.054], [4.334, 1.29, 21.038], [8.533, 5.913, 21.07], [6.499, 2.393, 21.094], [10.559, 9.442, 21.092], [10.81, 4.596, 21.093], [8.786, 1.072, 21.094], [12.854, 8.115, 21.07], [9.673, 5.255, 23.094], [7.64, 1.734, 23.094], [11.706, 8.776, 23.094], [7.386, 6.576, 23.094], [5.353, 3.054, 23.094], [9.419, 10.097, 23.094], [9.546, 7.676, 23.094], [7.513, 4.155, 23.094], [5.48, 0.634, 23.094], [11.833, 6.356, 23.094], [9.8, 2.834, 23.094], [7.767, -0.687, 23.094], [10.689, 7.016, 25.086], [8.656, 3.495, 25.086], [6.623, -0.026, 25.086], [8.402, 8.336, 25.086], [6.369, 4.815, 25.086], [4.336, 1.294, 25.086], [8.529, 5.916, 25.086], [6.496, 2.394, 25.086], [10.562, 9.437, 25.086], [10.816, 4.595, 25.086], [8.783, 1.074, 25.086], [12.849, 8.116, 25.086]]}, "run_times": ["search of a film's placings with PET-MAD (112 atoms): 101 s on 16 vCPUs (AMD EPYC).", "r²SCAN+rVV10 relaxation of a slab, 5 runs (48 to 112 atoms): 75 to 647 s each on 16 vCPUs (AMD EPYC)."]}